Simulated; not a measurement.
{"formula": "CaNi2Al10", "space_group": "Cmcm", "property": "Bader charges", "method": {"name": "r²SCAN, with Bader's analysis of the density", "program": "our DFT code", "known_error": "In our tests on over 100 crystals, our DFT code's and VASP's mean charges of an element differed by 0.01 e in the median, and by about 0.3 e at most, in perchlorates, where our DFT code's match a calculation with all the electrons."}, "notes": ["Sites are numbered by element in the order of the structure's list, and are given only where an element's atoms differ by 0.05 e or more.", "A Bader charge is not an oxidation state: in a salt it's usually smaller, and in an alloy it also counts how the atoms share the space.", "Our own script averages the atoms' charges, and gives any maximum of the density on a bond between two like atoms of a non-metal or metalloid to those atoms.", "Electrons between the atoms, as in an electride, count as an atom's unless the density has a maximum there."], "values": {"mean_charges_e": {"Ca": 1.29, "Ni": -2.42, "Al": 0.36}, "charges_of_unlike_sites_e": {"Al1": 0.5, "Al2": 0.28, "Al3": 0.34, "Al4": 0.28, "Al5": 0.37}, "mean_basin_volumes_Å3": {"Ca": 13.2, "Ni": 22.5, "Al": 14.5}}, "structure": {"cell": {"a": 8.924, "b": 10.132, "c": 9.009}, "sites": [["Ca", "4c", 0, 0.1219, 0.25], ["Ni", "8d", 0.25, 0.25, 0], ["Al", "8e", 0.2243, 0, 0], ["Al", "8f", 0, 0.1614, 0.5996], ["Al", "8f", 0, 0.3811, 0.0583], ["Al", "8g", 0.1466, 0.6217, 0.25], ["Al", "8g", 0.2332, 0.3628, 0.25]], "relaxed_in": "r²SCAN", "starting_structure": "a calculated one from the Alexandria database"}, "ground_state": {"method": "r²SCAN", "program": "our DFT code", "energy_above_hull_meV_per_atom": 32, "magnetic_order": "none"}, "run_times": {"this_property": ["Our DFT code, r²SCAN single point with Bader charges (26 atoms, 240 k-points): 46 s on 16 vCPUs (AMD EPYC)."]}}